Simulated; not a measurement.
{"formula": "Zr3Pd4Bi2Sb2", "space_group": "I-42m", "property": "refractive index and optical absorption", "method": {"name": "r²SCAN by independent particles, moved to HSE06's gap, without excitons, local fields, phonons or spin–orbit coupling", "program": "dft", "known_error": "In our tests on 54 crystals with direct gaps over 1.2 eV, it missed the refractive index measured below the gap by 3% on average, while Abbe numbers were about a quarter too high, and absorption near the edge was often only half the measured."}, "notes": ["If p, d or f levels of Bi and Sb form a band edge, spin–orbit coupling mixes them, which can brighten a weak or forbidden transition, though not one that parity forbids.", "The onsets share the error of HSE06's gap. In our tests on nine compounds of Pd, Pt or Ir without moments, none an oxide, fluoride or chloride, HSE06 missed the measured gap by 0.3 eV on average, either way.", "Coordinates of k are in the reciprocal axes of the conventional cell."], "caution": "Some of these results are doubtful; see the notes after them.", "structure": {"cell": {"a": 6.44, "c": 12.498}, "sites": [["Zr", "2a", 0, 0, 0], ["Zr", "4d", 0, 0.5, 0.25], ["Pd", "8i", 0.2362, 0.2362, 0.1255], ["Bi", "4e", 0, 0, 0.2669], ["Sb", "4c", 0, 0.5, 0]], "relaxed_in": "r²SCAN", "starting_structure": "a calculated one from the Open Quantum Materials Database"}, "values": {"refractive_index_at_long_wavelengths": 4.23, "electronic_permittivity": 17.9, "refractive_index_at_589_nm": 5.49, "refractive_index_at_589_nm_by_polarisation": {"across c": 5.37, "along c": 5.73}, "birefringence_at_long_wavelengths": 0.119, "birefringence_at_589_nm": 0.365, "abbe_number": null, "onset_of_direct_absorption_at_1_per_μm_eV": 1.34, "onset_above_band_gap_eV": 0.48, "onset_of_direct_absorption_at_10_per_μm_eV": 1.56, "direct_absorption_at_589_nm_per_μm": 50, "efficiency_of_an_ideal_solar_cell_0.5_μm_thick_by_direct_absorption_percent": 18.1}, "ground_state": {"method": "r²SCAN", "program": "dft", "energy_above_hull_meV_per_atom": 10, "magnetic_order": "none"}, "notes_on_the_results": {"notes": ["Every transition is moved up by 0.18 eV, which makes the least direct gap 1.32 eV, as in HSE06. The band gap in HSE06 is 0.86 eV, and without phonons nothing is absorbed between the two.", "The transition across r²SCAN's least direct gap, at a point near k = (0.11, 0.11, 0), is weak: its Kane energy 2|p|²/m is 0.13 eV, as a mean over polarisations (0.19 across c and 0.00 along c). The first transition at that point whose mean Kane energy is 1 eV or more lies 0.53 eV higher.", "The polarisations' onsets lie close together: their spread, from where one reaches 1 per μm to where all do, is 0.07 eV.", "Up to 8 eV, the mean ε₂, smoothed by 0.1 eV, has a peak of 28 at 2.4 eV.", "Light of 589 nm lies above the direct gap, so the index there is the real part of a complex one, which we haven't tested and which can change fast with the wavelength. The mean index doesn't rise from 656 nm to 486, where it is 5.62 and 4.07, so it has no Abbe number.", "Sunlight (AM1.5G) offers 52.2 mA/cm² above the band gap of 0.86 eV, of which a film 500 nm thick on a mirror, with no reflection at its front, absorbs 34.9 by direct transitions. With only the radiative loss of a perfect absorber with that gap, a film's efficiency would be 18.1%. With so indirect a gap a real film also absorbs with a phonon's help, as silicon does, and could be far more efficient.", "Spin–orbit coupling, which is left out, narrows the least direct gap by 0.18 eV, and may move the onsets by as much.", "The remaining notes are on the crystal's structure and ground state.", "Without spin–orbit coupling, a narrow gap in r²SCAN of a compound of Sb, Te, Hg or Tl can be too wide as well as too narrow."]}, "run_times": {"this_property": ["HSE06 single point with band energies (11 atoms, 75 k-points, bands at 7 k-points): 47 s on 16 vCPUs (AMD EPYC).", "r²SCAN single point with independent-particle optics (11 atoms, 147 k-points, 168 bands, k·p interpolation between the k-points): 91 s on 4 vCPUs (AMD EPYC).", "r²SCAN single point with independent-particle optics (11 atoms, 147 k-points, 1 k-point for the optics, 52 empty bands): 33 s on 4 vCPUs (AMD EPYC).", "Together these used 21 vCPU-minutes."]}}